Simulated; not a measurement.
{"formula": "CeSiO4", "space_group": "I4_1/amd", "property": "point defect", "of": {"defect": "N on O's site"}, "method": {"name": "r²SCAN supercell at one k-point, searched from several starting structures in PBEsol, corrected for its size, and set against HSE06's band edges", "program": "VASP 6.6.1, with our DFT code for the band edges and the permittivity, and pydefect 0.10.1 for the correction", "known_error": "Twenty-four acceptors' levels were 0.26 eV from measured ones on average, and mostly too deep; formation energies were 0.5 eV off for Schottky and Frenkel pairs, nearly all in halides, and a like calculation of neutral oxygen vacancies was 0.8 eV off."}, "notes": ["Charges from +1 to −1 were calculated, in a supercell of 72 atoms whose images lie 9.9 Å apart. There, at one mean-value k-point, away from Γ, VASP relaxed ten defect structures with PBEsol, and then, with r²SCAN, the best at each charge that the defect held. A relaxation stops, often at its first step in the second functional, once it is predicted to gain under 4 meV more in the first or 8 meV in the second, and that gain is counted. One that runs out of steps may have up to 50 meV left. The size correction (after Kumagai and Oba) uses a static permittivity of 16 to 22 by axis.", "N₂ and O₂ are taken as no richer than at 1000 K and 1 bar, and all else is at 0 K.", "Each charge's spin was chosen at a k-point that splits degenerate levels, and in PBEsol unless another came close there, so a higher one may be the true one. Only the nearest neighbours are listed, so longer bonds may be left out. HSE06 often makes so wide a gap too narrow, by a few tenths of an eV or, in the widest, by over 2 eV, so levels may lie further from one edge or both than is given, and one just inside the true gap may be missed. The edges' error also passes into the formation energies of charged states, and of those with a shallow or localised carrier.", "The remaining notes are on the crystal's structure and ground state.", "The gap in r²SCAN is typically 20 to 30% too narrow, by our tests."], "caution": "Some of these results are doubtful; see the notes after them.", "structure": {"origin_choice": 2, "cell": {"a": 6.996, "c": 6.234}, "sites": [["Ce", "4a", 0, 0.75, 0.125], ["Si", "4b", 0, 0.25, 0.375], ["O", "16h", 0, 0.0712, 0.2066]], "relaxed_in": "r²SCAN", "starting_structure": "a measured one from the Crystallography Open Database"}, "values": {"host_band_gap_eV": 3.18, "stable_charges": [1, 0, -1], "transition_levels": [{"charges": "+1/0", "above_valence_band_eV": 1.44, "below_conduction_band_eV": 1.74}, {"charges": "0/-1", "above_valence_band_eV": 2.0, "below_conduction_band_eV": 1.18}], "formation_energy_with_fermi_level_at_valence_band_top_eV": {"+1": 2.14, "0": 3.58, "-1": 5.58}, "formation_energy_with_fermi_level_in_mid_gap_eV": 3.58, "growth_for_these_energies": {"favours_the_defect": "most", "chemical_potentials_from_elements_at_0_K_eV": {"N": -1.03, "O": -2.56}, "in_equilibrium_with": ["the phases into which the crystal would decompose, in its place", "N₂ gas at 1000 K and 1 bar", "solid CeO₂ from the Materials Project", "solid SiO₂ from the Materials Project", "solid Ce₂Si₂O₇"]}, "unpaired_electrons": {"+1": 2, "0": 1, "-1": 0}, "capture_of_a_carrier": {"charge_before": -1, "captures": "hole", "zero_phonon_line_eV": 2.0, "relaxation_energy_eV": 0.84, "mean_phonon_energy_meV": 56, "huang_rhys_factor": 15.0, "classical_barrier_to_nonradiative_capture_eV": 0.4, "emission_peak_if_radiative_eV": 1.16, "emission_width_at_300_K_eV": 0.57}}, "ground_state": {"method": "r²SCAN", "program": "our DFT code", "energy_above_hull_meV_per_atom": 22, "magnetic_order": "none"}, "notes_on_the_results": {"notes": ["Aligned by the mean electrostatic potential, HSE06's valence-band top lies 0.69 eV below r²SCAN's, and its conduction-band bottom 0.70 eV above r²SCAN's, whose gap is 1.80 eV with the supercell's settings. Unless it is said below, a deep level stays put while those edges move, so its depth changes by that edge's shift.", "At a charge of −1, it has 1 Si at 1.69 Å and 2 Ce at 2.20 to 2.28 Å, where O had 1 Si at 1.63 Å and 2 Ce at 2.30 to 2.42 Å. At a charge of 0, with one unpaired electron and 70% of the atoms' spin on one N, it has 1 Si at 1.73 Å and 2 Ce at 2.35 to 2.46 Å, where O had 1 Si at 1.63 Å and 2 Ce at 2.30 to 2.42 Å. At a charge of +1, with two unpaired electrons and 74% of the atoms' spin on one N, it has 1 Si at 1.77 Å and 1 Ce at 2.48 Å, where O had 1 Si at 1.63 Å and 2 Ce at 2.30 to 2.42 Å (of which 1 Ce is now 2.73 Å away).", "These energies put the crystal 22 meV per atom above its competing phases of other formulas, which is within the functional's error, so it is taken as level with them, which narrows the chemical potentials' range or fixes them.", "At a charge of −1 the defect can capture a hole from the valence-band top, which frees 2.00 eV. The atoms then move, by 2.3 amu^½ Å in mass-weighted distance, and give 0.84 eV to phonons, so the emission peaks at 1.16 eV. Of that relaxation, 0.27 eV is the correction for the cell's size, mostly for the ions' polarisation beyond it. The motion and its forces are only those within the cell. By the forces that set off that motion, the phonons' mean energy is 56 meV, and so the Huang–Rhys factor is 15. That makes the band 0.51 eV wide at half its height in the cold, and 0.57 eV at 300 K. The two states' parabolas cross 0.40 eV up, which is the classical barrier to capture without light. Any error in HSE06's gap passes into these energies. Stiff modes rule the phonons' mean energy, so the Huang–Rhys factor is a lower bound. The hole is taken from its band's edge, though by this method it first traps itself in this crystal, by perhaps 0.19 eV, which would lower the zero-phonon line by as much. In our tests in GaN, this method's emission peaks were 0.15 to 0.9 eV too low.", "Much of the conduction-band bottom lies on Ce, whose 4f levels r²SCAN misplaces, so the defect's levels are less sure than usual."]}, "run_times": {"this_property": ["Our DFT code, r²SCAN single point (12 atoms, 4×4×4 k-mesh): 7 s on 4 vCPUs (Intel Xeon 6975P-C).", "Our DFT code, HSE06 single point with band energies (12 atoms, 4×4×4 k-mesh, bands at 3 k-points): 31 s on 16 vCPUs (Intel Xeon).", "Our DFT code, r²SCAN single point with band energies (12 atoms, 5×5×5 k-mesh, bands at 4 k-points): 8 s on 4 vCPUs (Intel Xeon).", "Our DFT code, r²SCAN DFPT Γ-point phonons, permittivity and Born charges with their ground state (12 atoms, 5×5×5 k-mesh, 6×6×6 k-mesh for the field's response in a reduced basis, 12×12×12 k-mesh for the sum of the electric susceptibility): 4.5 min on 16 vCPUs (Intel Xeon).", "pydefect, finite-size charge corrections, 17 runs: 2 to 4 s each on 4 vCPUs (AMD EPYC), summing to 45 s.", "Its runs, timed or not, include those on the perfect crystal, and any on an element, but not those behind its hull of competing phases."]}}